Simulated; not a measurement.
{"title": "Ag dissolved in Cu", "series": ["Ag in elemental metals, on the host's site", "Guests in Cu, on the host's site"], "method": "Plane-wave PAW DFT in our DFT code, in a neutral periodic cell of the ideal crystal, of fixed size, at 0 K, with no zero-point energy or spin–orbit coupling. The learned potential PET-MAD-S 1.6 proposed starting structures, and gives none of the values. r²SCAN relaxed them with quicker settings: a 2×2×2 k-mesh, a smearing of 0.2 eV, coarser grids, larger cores for a host's late metals, and plane waves that fade out around 390 eV. r²SCAN's energies are single points at those structures, on a 6×6×6 mesh (interpolated from a coarser one) with that cutoff at 450 eV and a search for lower electronic and magnetic states, and are extrapolated from a smearing of 0.1 eV to none. PBEsol, RPBE and optB86b-vdW gave single points on the coarse mesh, with spin only where r²SCAN has moments and with those structures stretched to each one's own lattice, and take r²SCAN's correction for the mesh.", "definitions": "A solution energy is that of putting one guest atom in the crystal, and is positive where that costs energy. The guest comes from face-centred cubic Ag. A removed host atom joins the host. A relaxation volume is by how much the defect would swell a free crystal, from the cell's pressure. The strain energy is roughly what that swelling would take off the solution energy, and hasn't been taken off. A route's highest saddle includes the making of any vacancy, and so is its activation energy in equilibrium, along its easiest direction. Routes and sites that aren't listed aren't compared, and may be lower.", "known_errors": "These solution energies haven't been checked against measurements. In metals, solutes' activation energies by vacancies were on average 6% off the measured ones, and their differences 74%. That misses our mark for the differences. In tests, a final mesh 1.6 times as dense moved 9 solution energies by 0.03 eV on average (0.9% of their size, and 0.06 eV at most). Cells of twice the size moved 15 solution energies by 0.05 eV on average (1.4% of their size, and 0.19 eV at most). VASP in our DFT code's place moved 9 solution energies by 0.01 eV on average (0.3% of their size, and 0.03 eV at most).", "host": {"name": "Cu", "structure": "face-centred cubic", "space_group": "Fm-3m (225)", "r²SCAN lattice constants, Å": [3.576, 3.576, 3.576], "r²SCAN bulk modulus, GPa": 162, "supercell": "108 sites, at least 10.73 Å from their images"}, "sites": {"on the Cu site": {"solution energy, eV": {"r²SCAN": 0.56, "PBEsol": 0.47, "RPBE": 0.46, "optB86b-vdW": 0.46}, "agreement": "r²SCAN, PBEsol, RPBE and optB86b-vdW put it from 0.46 to 0.56 eV, a spread of 18% of r²SCAN's value.", "in r²SCAN": {"guest's nearest atoms' distances, Å": {"Cu": [2.59, 2.59, 2.59, 2.59, 2.59, 2.59, 2.59, 2.59, 2.59, 2.59, 2.59, 2.59]}, "guest's Bader charge, e": -0.17, "guest's Bader volume, Å³": 14.9, "guest's moment, μB": 0.0, "relaxation volume, Å³": 6.3, "those distances in the perfect crystal, Å": {"Cu": [2.53, 2.53, 2.53, 2.53, 2.53, 2.53, 2.53, 2.53, 2.53, 2.53, 2.53, 2.53]}, "guest's distance from the site, Å": 0.0, "largest move of a host atom, Å": 0.06, "strain energy of the fixed cell, eV": 0.02, "atoms around the guest (x y z from it, Å)": "Cu -1.83 -1.83 0.00; Cu 0.00 -1.83 -1.83; Cu 0.00 -1.83 1.83; Cu 1.83 -1.83 0.00; Cu -1.83 0.00 1.83; Cu -1.83 0.00 -1.83; Cu -1.83 1.83 0.00; Cu 1.83 0.00 1.83; Cu 1.83 0.00 -1.83; Cu 0.00 1.83 -1.83; Cu 0.00 1.83 1.83; Cu 1.83 1.83 0.00"}}}, "compared": {"each route's highest saddle over the guest on its lowest site, eV": {"by vacancies": {"r²SCAN": 1.8, "PBEsol": 1.93, "RPBE": 1.51, "optB86b-vdW": 1.74}}}, "run_times": ["r²SCAN relaxation of the perfect supercell, in our DFT code (108 atoms): 44 s on 16 vCPUs (AMD EPYC).", "r²SCAN single points at the full cutoff, on the fine mesh with a search for lower electronic states, and on the coarse mesh, in our DFT code, 2 runs (108 atoms): 1,082 to 1,643 s each on 16 vCPUs (AMD EPYC).", "single points in PBEsol, RPBE, optB86b-vdW, in our DFT code, 2 runs (108 atoms): 160 to 216 s each on 8 vCPUs (AMD EPYC).", "relaxations of a reference crystal or molecule in each functional, in our DFT code, 4 runs (1 to 4 atoms): 5 to 11 s each on 8 vCPUs (AMD EPYC).", "a search for single sites' forms with the learned potential PET-MAD-S 1.6, which only proposes structures (108 atoms): 128 s on 4 vCPUs (AMD EPYC).", "r²SCAN relaxations of one site, in our DFT code (108 atoms): 68 s on 8 vCPUs (AMD EPYC)."]}